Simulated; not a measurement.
{"formula": "Mg3VO4", "space_group": "P2/c", "property": "surface energy and band edges", "of": {"face": "(0 1 0)", "termination": "Mg2O2, with MgVO2 at 1.50 Å beneath it as cut"}, "method": {"name": "r²SCAN+U (U = 1 eV on V) on a slab, with HSE06 for the band edges that are marked so", "program": "dft"}, "notes": ["The cut breaks 31.6 Mg–O (2.09 to 2.11 Å) bonds per nm², for the two new faces together.", "With a U, the d or f electrons at a face may have several states, and no other was sought.", "The slab is bare and stoichiometric. A learned potential (PET-OMat) chose its cut and starting positions, from which r²SCAN+U relaxed it, with its middle held.", "The remaining notes are on the crystal's structure and ground state.", "In our tests on oxides, the gap in r²SCAN with a U missed measured ones by 0.5 eV on average, and was about as often too wide as too narrow.", "r²SCAN+U can choose the wrong magnetic order, or give one to a crystal that really has none."], "caution": "Some of these results are doubtful; see the notes after them.", "values": {"surface_energy_J_per_m2": null, "ionisation_energy_eV": null, "electron_affinity_eV": null}, "structure": {"cell": {"a": 5.203, "b": 5.996, "c": 5.162, "beta": 109.34}, "sites": [["Mg", "2e", 0, 0.1236, 0.25], ["Mg", "2e", 0, 0.626, 0.25], ["Mg", "2f", 0.5, 0.8769, 0.25], ["V", "2f", 0.5, 0.3792, 0.25], ["O", "4g", 0.2398, 0.3691, 0.5001], ["O", "4g", 0.2485, 0.1219, 0.9962]], "relaxed_in": "r²SCAN+U (U = 1 eV on V)", "starting_structure": "a calculated one from the Open Quantum Materials Database", "slab": {"atoms": 96, "thickness_A": 18.0, "surface_cell": {"a": 5.16, "b": 9.97, "gamma": 80.1}}}, "ground_state": {"method": "r²SCAN+U", "program": "dft", "energy_above_hull_meV_per_atom": 4, "magnetic_order": "antiferromagnetic"}, "notes_on_the_results": {"notes": ["The slab, or the cell that it's set against, may not have kept the crystal's state of spins and orbitals, since the slab has under a quarter of that cell's gap. So its figures are unreliable, and none is given as a value.", "The remaining notes are on the crystal's structure and ground state.", "The lowest calculated mixture of competing phases rests on the fitted energy of V, with which that metal's compounds are usually off by 0.1 eV for each of its atoms, and seldom by over 0.3. Alloys and other metal-rich compounds of V are left out in r²SCAN+U, and one of them might lower the mixture."], "on_the_method": {"known_error": "None applies, since it gives no value."}}, "run_times": {"this_property": ["The learned potential PET-OMat, first guess at the structure, which DFT may not use (32 atoms): 13 s on 4 vCPUs (AMD EPYC).", "The learned potential PET-OMat, screening and relaxations of candidate slabs, 5 runs: from 10 s (at most 96 atoms) to 4.7 min (at most 200 atoms, 7 faces) on 16 vCPUs (AMD EPYC), summing to 9.8 min.", "r²SCAN+U relaxation in a fixed cell, 6 runs (spin-polarised, cell with vacuum): from 74 s (96 atoms, 4 k-points, 5 steps) to 3.2 min (256 atoms, 2 k-points, 4 steps) on 16 vCPUs (AMD EPYC), summing to 11 min.", "r²SCAN+U single point, 12 runs (spin-polarised): from 10 s (32 atoms, 108 k-points) to 8.6 min (256 atoms, 6 k-points, cell with vacuum) on 16 vCPUs (AMD EPYC), summing to 18 min.", "r²SCAN+U single point with band energies, 4 runs (spin-polarised): from 9 s (32 atoms, 36 k-points, bands at 1 k-point) to 19 min (256 atoms, 6 k-points, bands at 17 k-points, cell with vacuum) on 16 vCPUs (AMD EPYC), summing to 29 min.", "HSE06 single point (32 atoms, 36 k-points, spin-polarised): 44 s on 16 vCPUs (Intel Xeon).", "HSE06 single point, 3 runs (spin-polarised, cell with vacuum): from 5.6 min (64 atoms, 8 k-points) to 9.5 min (160 atoms, 2 k-points) on 16 vCPUs, summing to 23 min.", "Together these used 24 vCPU-hours.", "These runs were for 3 cuts of its faces together."]}}